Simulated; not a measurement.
{"formula": "Cu2NiTaO6", "space_group": "P1", "property": "effective masses", "method": {"name": "r²SCAN+U without spin–orbit coupling or phonons, as the bare bands' conductivity masses, averaged over each edge's carriers at 300 K", "program": "The DFT code and BoltzTraP2 26.3.1"}, "notes": ["A carrier's mass is the harmonic mean over directions.", "The distance to the next band is the least at one k-point, among the states within 0.1 eV of the edge.", "The moments are held in their order, which a real crystal may have lost at 300 K. Another order, even of nearly the same energy, can halve or double a heavy mass.", "These masses can depend strongly on the U, and with the same U two codes differed by a quarter in one of our tests. Real carriers in such a crystal may hop as small polarons, which are left out.", "The remaining notes are on the crystal's structure and ground state.", "r²SCAN binds monovalent Cu in oxides too weakly against divalent Cu and the metal, by about 0.1 eV for each Cu atom in our test against measurement. So it makes Cu₂O unstable against CuO and Cu, though the real one is stable.", "r²SCAN+U can choose the wrong magnetic order, or give one to a crystal that really has none."], "caution": "Some of these results are doubtful; see the notes after them.", "structure": {"cell": {"a": 4.99, "b": 5.139, "c": 5.41, "alpha": 63.45, "beta": 89.83, "gamma": 60.31}, "sites": [["Cu", "1a", 0, 0, 0], ["Cu", "1a", 0.4953, 0.0183, 0.4744], ["Ni", "1a", 0.7913, 0.4167, 0.3872], ["Ta", "1a", 0.2837, 0.4322, 0.8741], ["O", "1a", 0.1087, 0.4925, 0.1939], ["O", "1a", 0.2205, 0.8853, 0.7019], ["O", "1a", 0.3894, 0.9228, 0.1804], ["O", "1a", 0.5935, 0.2056, 0.7021], ["O", "1a", 0.703, 0.2073, 0.1885], ["O", "1a", 0.9028, 0.5461, 0.667]], "relaxed_in": "r²SCAN+U (U = 2.4 eV on Ni)", "starting_structure": "a calculated one from the Alexandria database"}, "values": {"electron_mass_mₑ": 5.4, "electron_masses_by_direction_mₑ": {"along c": 2.1, "at 13° from the normal to the bc plane": 22, "at 21° from the normal to the ac plane": 30}, "electron_density_of_states_mass_mₑ": 9.4, "effective_density_of_conduction_states_at_300_K_per_cm3": 7.2e+20, "distance_to_the_next_conduction_band_of_its_spin_eV": 0.05, "hole_mass_mₑ": 2.4, "hole_masses_by_direction_mₑ": {"at 6° from the normal to the ac plane": 0.83, "at 10° from [10−1]": 22, "at 7° from [101]": 41}, "hole_density_of_states_mass_mₑ": 9.2, "effective_density_of_valence_states_at_300_K_per_cm3": 7e+20, "distance_to_the_next_valence_band_of_its_spin_eV": 0.41}, "ground_state": {"method": "r²SCAN+U", "program": "dft", "energy_above_hull_meV_per_atom": 85, "magnetic_order": "antiferromagnetic"}, "notes_on_the_results": {"notes": ["The gap of these bands, 0.38 eV, is well under HSE06's, 1.71, but HSE06 can overstate the gaps of such compounds, so either may be the nearer.", "The real crystal may be a metal, without these band edges.", "The magnetic cell is twice as large as the crystal's primitive cell. That folds the bands, so the next band can be the same one, brought from another wavevector.", "The remaining notes are on the crystal's structure and ground state.", "The crystal has moments on Cu, which has no U, and in our tests on such compounds the gap in r²SCAN+U was typically a third of HSE06's."], "on_the_method": {"known_error": "We have no test on magnets or on bands as narrow as its electrons', whose masses depend strongly on the functional and the U, and whose real carriers often hop as small polarons."}}, "run_times": {"this_property": ["r²SCAN+U single point with band energies, 6 runs (20 atoms, 192 k-points, spin-polarised): from 36 s (bands at 1 k-point) to 2.1 min (bands at 320 k-points) on 16 vCPUs (AMD EPYC), summing to 8.6 min.", "BoltzTraP2, band interpolation and Boltzmann transport (20 atoms, 10 bands, 672 irreducible k-points): 12 s on 4 vCPUs (Intel Xeon).", "Together these used 2.3 vCPU-hours."]}}